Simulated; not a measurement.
{"formula": "TaNb5C4", "space_group": "C2/m", "property": "electric field gradients and quadrupole couplings", "method": {"name": "r²SCAN", "program": "dft", "known_error": "In our tests on 74 crystals, 83 quadrupole couplings of various elements lay typically 10% from the measured ones, and within 25% four times in five, though small ones can be far off."}, "notes": ["The gradients are for atoms at rest. Vzz is the tensor's principal value of largest size. A coupling is the size of eQVzz/h, for the isotope's tabulated quadrupole moment Q (Stone, IAEA, INDC(NDS)-0833, 2021). A site's number counts its element's sites in the structure's order.", "Spin–orbit coupling is left out, which can move the gradients at and beside Ta. In our tests it moved some heavy elements' by next to nothing, and Bi's in Bi₂Se₃ by over half."], "caution": "Some of these results are doubtful; see the notes after them.", "structure": {"cell": {"a": 13.698, "b": 3.128, "c": 6.27, "beta": 103.81}, "sites": [["Ta", "2a", 0, 0, 0], ["Nb", "2c", 0, 0, 0.5], ["Nb", "4i", 0.3333, 0, 0.6725], ["Nb", "4i", 0.3338, 0, 0.155], ["C", "4i", 0.1662, 0, 0.0859], ["C", "4i", 0.4969, 0, 0.7483]], "relaxed_in": "r²SCAN", "starting_structure": "a calculated one from the Alexandria database"}, "values": {"sites": {"Ta": {"Vzz_1e21_V_per_m2": -1.47, "asymmetry": 0.48, "isotope": "181Ta", "quadrupole_coupling_size_MHz": 113, "highest_NQR_line_MHz": 23.6}, "Nb1": {"Vzz_1e21_V_per_m2": 7.76, "asymmetry": 0.07, "Vzz_axis": "at 89° to its shortest bond (to C)", "isotope": "93Nb", "quadrupole_coupling_size_MHz": 60.1, "highest_NQR_line_MHz": 10.0}, "Nb2": {"Vzz_1e21_V_per_m2": -2.54, "asymmetry": 0.85, "Vzz_axis": "at 55° to its shortest bond (to C)", "isotope": "93Nb", "quadrupole_coupling_size_MHz": 19.7, "highest_NQR_line_MHz": 3.08}, "Nb3": {"Vzz_1e21_V_per_m2": -3.35, "asymmetry": 0.37, "Vzz_axis": "towards a neighbouring C", "isotope": "93Nb", "quadrupole_coupling_size_MHz": 25.9, "highest_NQR_line_MHz": 4.27}, "C1": {"Vzz_1e21_V_per_m2": 0.46, "asymmetry": 0.27}, "C2": {"Vzz_1e21_V_per_m2": 0.2, "asymmetry": 0.34}}}, "ground_state": {"method": "r²SCAN", "program": "dft", "energy_above_hull_meV_per_atom": 54, "magnetic_order": "none"}, "notes_on_the_results": {"notes": ["By Löwdin's projections, Nb1's d orbitals hold 4.11 electrons, and dxy + dx²−y² − (dxz + dyz)/2 − dz² is −0.37, with z along the axis of Vzz; Nb2's d orbitals hold 4.06 electrons, and dxy + dx²−y² − (dxz + dyz)/2 − dz² is −0.11, with z along the axis of Vzz; Nb3's d orbitals hold 4.06 electrons, and dxy + dx²−y² − (dxz + dyz)/2 − dz² is +0.07, with z along the axis of Vzz. These counts move charge from anions to cations, so they compare only between sites with like neighbours, and to about 0.03 electron. A positive imbalance makes Vzz more positive, but uneven p orbitals, which aren't counted, often outweigh it.", "At Ta, C1 and C2, a coarser mesh of k-points may change the gradient by up to a quarter, or by 0.04 × 10²¹ V/m² where it is small.", "Where the asymmetry is near 1, Vzz's sign and axis say little."]}, "run_times": {"this_property": ["r²SCAN single point with electric field gradients, 2 runs (10 atoms): 17 s (1,440 k-points) and 24 s (3,159 k-points) on 16 vCPUs (AMD EPYC).", "r²SCAN single point (10 atoms, 756 k-points): 13 s on 16 vCPUs (AMD EPYC).", "Together these used 14 vCPU-minutes."]}}